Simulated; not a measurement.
{"formula": "BaZn2SnSi", "space_group": "I4mm", "property": "relaxed structure and formation energy", "method": {"name": "r²SCAN", "program": "dft", "known_error": "On alloys and other crystals with few anions or none in our tests, it missed measured formation enthalpies by 0.05 eV per atom and volumes by 1.5% on average. Its competing phases and elements may have used any of our builds. Put on one zero, their energies agreed within 0.13 meV per atom in nine of ten, but about one magnetic run in fifty ended in another state."}, "notes": ["A learned potential took the relaxation's first steps, and DFT finished it. No distortion of lower symmetry was looked for, except any that an order of spins or orbitals brings, so the crystal may be unstable against one.", "The values with spin–orbit coupling rest on a further run, with no atom moved. All the others leave it out.", "The hull is built from a list of measured and predicted phases of these elements, in the same method. Most of those were relaxed by a learned potential and then loosely by DFT, which in a few left the potential's cell as it was.", "The states at the Fermi level are averaged over about 0.1 eV.", "The formation energy is relative to bcc Ba, hcp Zn, grey Sn and diamond Si.", "Our list of phases has no other structure of this formula, so none was compared.", "r²SCAN puts grey tin, the reference for Sn, about 0.1 eV per atom too far below white tin, the metal (against the real difference in Mehl et al., arXiv:2010.07168). So a metal's formation energy can be about 0.1 eV too high for each Sn atom, as our fit to measured intermetallics also finds, with a wide scatter. That changes its energy above the hull only where elemental Sn is a competing phase."], "values": {"formation_energy_eV_per_atom": -0.374, "energy_above_hull_meV_per_atom": 36, "cohesive_energy_eV_per_atom": 2.96, "band_gap_eV": 0.0, "states_at_fermi_level_per_eV_per_atom": 0.18, "unenhanced_sommerfeld_coefficient_mJ_per_K2_per_mol_of_atoms": 0.43, "density_g_per_cm3": 5.96, "volume_Å3_per_atom": 23.1, "magnetic_order": "none", "formation_energy_with_spin_orbit_eV_per_atom": -0.375, "band_gap_with_spin_orbit_eV": 0.0, "states_at_fermi_level_with_spin_orbit_per_eV_per_atom": 0.18, "dimensions_of_bonding": 3, "is_polar": true, "nearest_neighbours_Å": {"Zn–Si": 2.61, "Sn–Si": 2.69, "Ba–Zn": 3.45}, "neighbours": {"Ba": "8 Zn (4 at 3.45 and 4 at 3.64 Å), 4 Sn at 3.54 Å and 4 Si at 3.55 Å [1 more Si at 4.00 Å]", "Zn": "2 Si at 2.61 Å, 2 Sn at 2.75 Å, 4 Zn at 3.28 Å and 4 Ba (2 at 3.45 and 2 at 3.64 Å)", "Sn": "1 Si at 2.69 Å, 4 Zn at 2.75 Å and 4 Ba at 3.54 Å [1 more Ba at 4.03 Å]", "Si": "4 Zn at 2.61 Å, 1 Sn at 2.69 Å and 4 Ba at 3.55 Å [1 more Ba at 4.00 Å]"}, "lowest_mixture_of_other_formulas": [{"formula": "BaZn2Si2", "space_group": "I4/mmm", "share_of_atoms": 0.5, "formation_energy_eV_per_atom": -0.352, "structure_is_from": "the Materials Project"}, {"formula": "BaZn2Sn2", "space_group": "P4/nmm", "share_of_atoms": 0.5, "formation_energy_eV_per_atom": -0.467, "structure_is_from": "the Materials Project"}], "energy_above_that_mixture_meV_per_atom": 36}, "structure": {"cell": {"a": 4.642, "c": 10.723}, "sites": [["Ba", "2a", 0, 0, 0], ["Zn", "4b", 0, 0.5, 0.2384], ["Sn", "2a", 0, 0, 0.3761], ["Si", "2a", 0, 0, 0.6268]], "relaxed_in": "r²SCAN", "before_relaxation": {"source": "a calculated one from the Open Quantum Materials Database", "space_group": "I4mm", "cell": {"a": 4.642, "c": 10.881}, "sites": [["Ba", "2a", 0, 0, 0], ["Zn", "4b", 0, 0.5, 0.2367], ["Sn", "2a", 0, 0, 0.3761], ["Si", "2a", 0, 0, 0.6256]]}}, "notes_on_the_results": {"notes": ["No lower state came from starting with parallel spins.", "Its electrons could fill whole bands, but these overlap the next by at least 1.12 eV."]}, "run_times": {"relaxation_and_ground_state": ["The learned potential PET-MAD, first guess at the structure, which DFT may not use (5 atoms): 12 s on 4 vCPUs (AMD EPYC).", "r²SCAN single point, 5 runs (5 atoms): from 7 s (75 k-points, spin-polarised) to 13 s (864 k-points) on 4 vCPUs (AMD EPYC), summing to 49 s.", "r²SCAN relaxation (5 atoms, 400 k-points, 5 steps): 15 s on 4 vCPUs (AMD EPYC).", "r²SCAN relaxation (5 atoms, 864 k-points, 3 steps): 8 s on 16 vCPUs (AMD EPYC).", "r²SCAN single point with band energies (5 atoms, 400 k-points, bands at 172 k-points): 22 s on 4 vCPUs (AMD EPYC).", "r²SCAN single point with density of states (5 atoms, 147 k-points, 1,176-point k-mesh for the density of states): 15 s on 4 vCPUs (AMD EPYC).", "r²SCAN+SOC single point with density of states (5 atoms, 147 k-points, 1,176-point k-mesh for the density of states): 14 s on 16 vCPUs (AMD EPYC).", "Together these used 13 vCPU-minutes."]}}